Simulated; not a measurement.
{"material": "amorphous Al₀.₆Sc₀.₄O₁.₅ on 4H-SiC", "family": "amorphous insulators on GaN and silicon carbide", "design": {"channel": "4H-SiC", "host": "Al", "guest": "Sc", "share": 0.4, "nitrogen": 0}, "what": "band alignment of amorphous Al₀.₆Sc₀.₄O₁.₅ on 4H-SiC(0001)", "method": "The line-up is the mean of 10 stacks in r²SCAN, and the insulator's edges are the median of 6 vibrating cells in dielectric-dependent PBE0. All were quenched with the learned potential PET-MAD. The channel's edges are HSE06's, with spin–orbit coupling. The code is our DFT code, but for the channel's lattice and spin–orbit shift and the permittivity, which are VASP's. The interfaces are abrupt, with no interlayer. A stack has a gap if r²SCAN gives it over 0.3 eV at its one k-point. The others are averaged in, and the barriers are unsound if they are the majority. VASP is version 6.6.1, in our patched build r9 for the channel, and our patched build r10 for the permittivity. Stacks and cells of the glass are tested by their structures, with limits of our own, and those that fail are left out of the means. A stack fails if no chain of bonds leads through its insulator, if it holds a molecule of N₂, or if it partly crystallised. A cell of the glass fails for either of the last two reasons, and also counts as partly crystallised if neighbouring cations' bond-order vectors q₆ overlap by over 0.5 on average. One with a bond between two anions is also run in r²SCAN on 2×2×2 k-points, and fails unless it has a gap of at least 0.5 eV there. Any that fail several tests are counted under only one. The method's own check against measurements was made without these tests. PET-MAD gives forces in two ways, as the gradient of its energy and by a quicker direct prediction, which needn't agree with it. The glass alone was quenched with the gradient. The stacks, and the glasses in the method's own check against measurements, were quenched with the direct forces. On average, the middles of the stacks' films are 84% as dense as the glass. The optical permittivity is from r²SCAN in VASP.", "check_against_measurements": {"summary": "Barriers for holes were compared with 18 photoemission values from three groups, mostly of simple oxides on GaN. A change of insulator within one group's values was 0.63 eV off, against 1.03 eV for predicting no change, but among the metal oxides alone it was hardly better than predicting no change. Barriers for electrons failed the same check (1.6 eV off, no better than no change), and oxynitrides, the interface's own dipole and the other properties are unchecked.", "properties": {"barrier for holes": {"bar": "missed, with an error in a change of 0.63 eV, where 0.5 was allowed and predicting no change gives 1.03", "least_change_taken_as_resolved": "0.65 eV"}}, "failed": {"barrier for electrons": "an error in a change of 1.63 eV, against a bar of 0.50 and 1.60 for predicting no change"}}, "known_limit": "Against 12 measured cases on GaN and SiC, ten of this method's conduction edges were within about 0.8 eV, as often high as low. MgO's was about 3 eV too low, and that of an oxide of Al and Ti 1.5 eV too high. So a change in the barrier for electrons between insulators was no better than predicting none.", "caveats": ["By our own rule, a cell is partly crystallised if its cations' strongest Bragg peak is over half a perfect crystal's. Glassy ones have 0.15 to 0.4 of it, and some lie between.", "The hybrid's gaps of these glasses can miss those of real films by about 2 eV either way. Silica's is 9.9 eV against a measured 8.9 (Afanas'ev and Stesmans, 2000), and MgO's barriers on GaN are 2.3 eV for holes and 0.1 for electrons, against a measured 1.2 and 2.8 (Supardan and colleagues, 2019)."], "against_photoemission": "This very pair wasn't compared. In the check's Al₂O₃ on 4H-SiC, the insulator's conduction edge over the channel's valence edge is 0.82 eV below one group's measured value, and the barrier for holes is 0.71 eV above one group's measured value. This design may miss by another amount.", "percent_of_stacks_with_a_gap": 100.0, "channel_gap_ev": 3.137, "values": {"electron_barrier_ev": 0.997, "hole_barrier_ev": 2.549, "insulator_gap_ev": 6.684, "density_g_cm3": 3.272, "optical_permittivity": 3.285}, "standard_errors_of_sampling": {"electron_barrier_ev": 0.115, "hole_barrier_ev": 0.119, "insulator_gap_ev": 0.047, "density_g_cm3": 0.029, "optical_permittivity": 0.017}, "tests_of_the_structures": {"stacks": {"calculated": 10, "passed": 10}, "cells_of_the_glass": {"calculated": 6, "passed": 6}}, "definitions": "The barrier for holes is the channel's valence edge less the insulator's, and that for electrons is the insulator's conduction edge less the channel's. By our own rule, the glass's valence edge passes over one filled level for every 20 anions, which in oxides usually puts it 0.2 to 0.7 eV under the highest, and with nitrogen can put it further. Its conduction edge passes over up to as many empty levels that are spread over fewer than ten atoms.", "run_times": ["r²SCAN and HSE06 on the channel's crystal in our DFT code (8 atoms): 8 s on 16 vCPUs (Intel Xeon).", "melt and quench of the insulator on the channel with PET-MAD, 10 runs (285 atoms): 1,368 to 2,111 s each on 16 vCPUs (AMD EPYC).", "r²SCAN relaxation of the stack in our DFT code, 10 runs (381 atoms): 144 to 505 s each on 16 vCPUs (AMD EPYC, Intel Xeon).", "melt, quench and vibrations of the glass with PET-MAD, on its energy's gradient, 6 runs (120 atoms): 4,727 to 6,470 s each on 4 vCPUs (AMD EPYC).", "r²SCAN relaxation of the glass in our DFT code, 6 runs (120 atoms): 96 to 236 s each on 16 vCPUs (AMD EPYC, Intel Xeon).", "levels of the glass in our DFT code, once with HSE06 and twice with dielectric-dependent PBE0, 6 runs (120 atoms): 203 to 585 s each on 16 vCPUs (AMD EPYC, Intel Xeon)."]}